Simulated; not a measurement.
{"property": "core-level binding energies and their shifts (XPS)", "surface": "θ-TaN(0001), with a full layer of NH in the places of the next N", "species": "What this step leaves on the surface.", "step": "Ligand's removal by a hydrogen atom, on θ-TaN(0001), with a full layer of NH in the places of the next N: first TaCl₅ binds at N–H and loses Cl as HCl; and in this step an H atom takes the grafted group's Cl, as HCl", "equation": "N–TaCl₄* + H → N–TaCl₃* + HCl", "notation": "A star marks what is bound to the surface. The atoms before a grafted atom count the surface's hydrogens that its ligands have taken, and it may be bonded to more.", "molecules": ["TaCl₅, tantalum pentachloride", "H, hydrogen atom", "HCl, hydrogen chloride"], "structure_from": "r²SCAN+rVV10 in our DFT code relaxed it, after a search with a learned potential. Nothing here shows that the step occurs, and the product may have lower forms.", "series": ["Core levels after a step on several surfaces: first TaCl₅ binds at X–H and loses Cl as HCl; and in this step an H atom takes the grafted group's Cl, as HCl, changing the surface", "Core levels after a step on θ-TaN(0001), with a full layer of NH in the places of the next N: first TaL₅ binds at N–H and loses L as HL; and in this step an H atom takes the grafted group's L, as HL, changing the ligand L"], "slab": "The slab was cut from the bulk crystal, with 7 atomic layers, and Ta outermost on both sides. The lowest 3 are held at the bulk's places. Here its cell has 49 Ta, 48 N, 11 H and 3 Cl in all, on 0.89 nm², which makes 1.12 of the added species per nm². θ-TaN has the structure of WC, and isn't the usual hexagonal phase, ε. Barrier films are mostly cubic or amorphous. The full, ordered layer is an idealised ending.", "definition": "A binding energy is the energy that takes one electron out of that atom's core shell, with the other electrons relaxed and the nuclei held, as in the main line of an X-ray photoelectron spectrum (XPS). It counts from the Fermi level. For a shift from a gas, the clean face's work function is added. A shift is this line less the other, so that a positive one is a higher binding energy. Its initial-state part is the change in the depth of the shell's Kohn–Sham level without a hole, and its final-state part is the rest, which is negative where the hole is better screened. Satellites, multiplets and vibrations are left out.", "method": "Plane-wave PAW DFT in VASP 6.6.1, in r²SCAN, RPBE and PBEsol, all on that one structure, with a cutoff of 450 eV, real-space projectors, Gaussian smearing of 0.15 eV, a shifted 3×3 mesh, and the Coulomb kernel cut off across the vacuum. The PAW files are Ta_pv, N_GW, H and Cl_GW. Each energy is the difference of two self-consistent total energies, with and without the hole (ΔSCF). The hole is spherical and has no spin, and the rest of the core is frozen. The runs have no spin. The electron goes to the Fermi level. Our own classical correction, for a charge and its mirror image with the calculated dipole, takes out the repulsion of the hole's periodic images. Charges are Bader's, from critic2, and count the hole's own. They're only a rough guide to a shift, since a hole makes its atom's basin swell, and the border between two atoms of one element moves easily. So a species' gain of Bader electrons overstates what the hole draws from the slab, most of all where its atom is bonded to the surface. A bond here is a distance within about 0.4 Å of the sum of two covalent radii.", "scale": "The calculation gives only differences, so each functional is made to match one measured line of each element, which no shift depends on: Ta 4f7/2 at 21.6 eV from the Fermi level in tantalum (as given by the X-Ray Data Booklet); Cl 2p3/2 at 207.39 eV in HCl gas (as given by Beach, 1985); N 1s at 405.52 eV in NH3 gas (as given by Jana and Herbert, 2023).", "known_errors": "Our lab check was on faces of metals, clean and with atoms or small molecules. r²SCAN missed 19 measured shifts of the substrate's own top atoms by 0.07 eV on average, or 20% of their mean size (RPBE by 0.06 eV and PBEsol by 0.06 eV), and by 0.1 at most, and had the right sign in 15 of the 15 of 0.2 eV or more. It missed 34 binding energies by 0.20 eV on average, or 0.05% (RPBE by 0.26 eV and PBEsol by 0.27 eV), and by 0.7 at most. In a change of those from one species or surface to another it missed by 0.29 eV, or 23% of the changes' mean size. That met our own marks. It had no case like this one, with such a species on this sort of substrate, so these values' errors may be larger. A transition metal's own line in a compound is less sure: r²SCAN missed 6 measured shifts of Ti, Cr, Fe and Co between gases by 0.45 eV on average, or 18% (HSE06 by 0.30 eV). The scale of Ta is set in a metallic crystal, and carries over to other materials less well. On such scales r²SCAN's binding energies of gases were off from measurements by -0.1 to +0.1 eV for Sn, -1.2 to -0.3 eV for Ti, -1.1 to -0.3 eV for Cr, +0.3 to +0.4 eV for Fe and +0.2 to +0.9 eV for Co (at most 0.3%), and no other element was tested. A distance between such a line and another element's has that error too, and shifts between like compounds should be surer. On the molecules by which we chose the PAW files, r²SCAN's shifts differed on average from those of all-electron PySCF, whose whole core relaxes, by 0.19 eV for Ta (6%; 3 molecules; 0.07 eV in the final-state part alone), 0.09 eV for Cl (3%; 7 molecules; 0.03 eV in the final-state part alone) and 0.04 eV for N (1%; 8 molecules; 0.02 eV in the final-state part alone). In tests on Al, Cu or Ru, a line moved by 0.02 eV on average and 0.07 at most with the holes twice as far apart, at the same coverage (6 holes, in PBEsol); by 0.01 eV on average and 0.02 at most with a finer k-mesh (6 holes, in PBEsol); by 0.04 eV on average and 0.14 at most with a cutoff of 600 eV and exact projectors (6 holes, in r²SCAN). At the top of a tall species the holes' distance moved one by 0.11 eV. No thicker slab of a metal was tested. No shift of a surface species from a free molecule was checked against measurements, and such a one also has the error of the face's vacuum level. The lines are for this coverage, and include the field of the species in the other cells. In three PBEsol tests outside metals, a quarter of the coverage moved a line by 0.14 to 0.37 eV, or 14 to 27% of the species' change to the vacuum level. A line also depends on its structure: bonds 0.02 Å shorter moved one molecule's Hf 4f by 0.22 eV.", "doubts_on_the_structure": ["The program warned of the electronic state or energy of the surface after the step (unconfirmed state).", "Each line's atom is described by its bonds in the structure that was used."], "substrate": {"about": "Its own lines are of a hole in a supercell of 128 atoms of the bulk crystal, at the slab's calculated lattice. The scales' crystals have lattices of their own, so even a pure metal's line can differ a little from the one that sets its scale.", "doubt": "The levels in the clean slab's middle lie 0.4 eV higher than the bulk's, from the Fermi level in r²SCAN. So the slab is probably too thin, and its lines and shifts may be off by as much.", "binding_energy_eV": {"Ta 4f7/2": {"r²SCAN": 23.52, "RPBE": 23.37, "PBEsol": 23.3}, "N 1s": {"r²SCAN": 397.9, "RPBE": 398.02, "PBEsol": 398.23}}, "clean_face's_work_function_eV": {"r²SCAN": 2.96, "RPBE": 2.75, "PBEsol": 2.86}, "work_function_with_the_species_in_r²SCAN_eV": 5.7}, "lines": [{"line": "Ta 4f7/2", "atom": "Ta1", "which_is": "Ta in Cl3Ta, bonded to 3 Cl, and to 3 N of the surface", "atoms_like_it_with_itself": 1, "bond_lengths_ang": {"Cl": [2.39, 2.39, 2.51], "surface N": [1.95, 2.13, 2.13]}, "height_over_the_clean_face's_outermost_heavy_atom_ang": 1.3, "binding_energy_eV": {"r²SCAN": 24.47, "RPBE": 24.18, "PBEsol": 24.08}, "shifts": [{"from": "the substrate's own line", "eV": {"r²SCAN": 0.95, "RPBE": 0.81, "PBEsol": 0.78}, "initial-state_part_in_r²SCAN_eV": 1.07, "final-state_part_in_r²SCAN_eV": -0.12}, {"from": "free TaCl5's Ta bonded to 5 Cl", "eV": {"r²SCAN": -6.42, "RPBE": -6.38, "PBEsol": -6.31}, "initial-state_part_in_r²SCAN_eV": -3.7, "final-state_part_in_r²SCAN_eV": -2.72}], "in_r²SCAN": {"bader_charge_without_and_with_the_hole_e": [2.47, 2.08], "species'_gain_of_bader_electrons_with_the_hole": 1.2, "correction_for_the_hole's_images_already_included_eV": 0.0}}, {"line": "Cl 2p3/2", "atom": "Cl2", "which_is": "Cl in Cl3Ta, bonded to Ta", "atoms_like_it_with_itself": 1, "bond_lengths_ang": {"Ta": [2.51]}, "hydrogen_bonds": ["accepted from N, 2.28 Å from the H"], "height_over_the_clean_face's_outermost_heavy_atom_ang": 2.8, "binding_energy_eV": {"r²SCAN": 197.39, "RPBE": 197.48, "PBEsol": 197.55}, "shifts": [{"from": "free TaCl5's Cl bonded to Ta (the mean of 5 such atoms, at 205.97 eV in r²SCAN, which lie from 205.54 to 206.26)", "eV": {"r²SCAN": -5.62, "RPBE": -5.63, "PBEsol": -5.56}, "initial-state_part_in_r²SCAN_eV": -4.02, "final-state_part_in_r²SCAN_eV": -1.6}], "in_r²SCAN": {"bader_charge_without_and_with_the_hole_e": [-0.69, 0.01], "species'_gain_of_bader_electrons_with_the_hole": 0.55, "correction_for_the_hole's_images_already_included_eV": -0.12}}, {"line": "Cl 2p3/2", "atom": "Cl3", "which_is": "Cl in Cl3Ta, bonded to Ta", "atoms_like_it_with_itself": 2, "bond_lengths_ang": {"Ta": [2.39]}, "hydrogen_bonds": ["accepted from N, 2.23 Å from the H"], "height_over_the_clean_face's_outermost_heavy_atom_ang": 2.8, "binding_energy_eV": {"r²SCAN": 197.94, "RPBE": 198.02, "PBEsol": 198.07}, "shifts": [{"from": "free TaCl5's Cl bonded to Ta (the mean of 5 such atoms, at 205.97 eV in r²SCAN, which lie from 205.54 to 206.26)", "eV": {"r²SCAN": -5.07, "RPBE": -5.09, "PBEsol": -5.04}, "initial-state_part_in_r²SCAN_eV": -3.38, "final-state_part_in_r²SCAN_eV": -1.69}], "in_r²SCAN": {"bader_charge_without_and_with_the_hole_e": [-0.62, 0.03], "species'_gain_of_bader_electrons_with_the_hole": 0.59, "correction_for_the_hole's_images_already_included_eV": -0.11}}, {"line": "N 1s", "atom": "N4", "which_is": "surface N bonded to H and 3 Ta, and to Ta of the species", "atoms_like_it_with_itself": 2, "bond_lengths_ang": {"H": [1.03], "Ta": [2.15, 2.17, 2.21], "species Ta": [2.13]}, "height_over_the_clean_face's_outermost_heavy_atom_ang": 0.1, "binding_energy_eV": {"r²SCAN": 397.4, "RPBE": 397.52, "PBEsol": 397.68}, "shifts": [{"from": "the substrate's own line", "eV": {"r²SCAN": -0.5, "RPBE": -0.5, "PBEsol": -0.54}, "initial-state_part_in_r²SCAN_eV": -0.82, "final-state_part_in_r²SCAN_eV": 0.32}], "in_r²SCAN": {"bader_charge_without_and_with_the_hole_e": [-1.56, -1.38], "correction_for_the_hole's_images_already_included_eV": -0.01}}, {"line": "N 1s", "atom": "N5", "which_is": "surface N bonded to 3 Ta, and to Ta of the species", "atoms_like_it_with_itself": 1, "bond_lengths_ang": {"Ta": [2.07, 2.16, 2.16], "species Ta": [1.95]}, "height_over_the_clean_face's_outermost_heavy_atom_ang": 0.1, "binding_energy_eV": {"r²SCAN": 396.3, "RPBE": 396.42, "PBEsol": 396.64}, "shifts": [{"from": "the substrate's own line", "eV": {"r²SCAN": -1.6, "RPBE": -1.6, "PBEsol": -1.59}, "initial-state_part_in_r²SCAN_eV": -1.43, "final-state_part_in_r²SCAN_eV": -0.17}], "in_r²SCAN": {"bader_charge_without_and_with_the_hole_e": [-1.47, -1.28], "correction_for_the_hole's_images_already_included_eV": -0.01}}], "agreement_of_the_functionals": {"shifts_whose_sign_they_agree_on": 6, "shifts_whose_sign_they_disagree_on": 0, "their_mean_span": "0.08 eV, or 2% of the shifts' mean size"}, "clean_face's_top_atoms'_binding_energies_in_r²SCAN_eV": ["N bonded to H and 3 Ta, 0.0 Å deep: 396.30", "Ta bonded to 6 N, 1.2 Å deep: 22.22", "N bonded to 6 Ta, 2.7 Å deep: 397.08", "Ta bonded to 6 N, 4.1 Å deep: 22.97"], "structure": {"about": "In Å, with z along the outward normal. The atoms with lines are numbered, and the rest of the species and the slab's nearest atoms follow.", "cell_ang": [[10.15, 0.0, 0.0], [-5.075, 8.79, 0.0], [0.0, 0.0, 23.0]], "atoms": ["Ta1 0.00 0.00 0.00", "Cl2 -2.06 0.00 1.43", "Cl3 0.83 -1.70 1.46", "N4 -1.03 1.43 -1.19", "N5 1.50 0.00 -1.24", "Cl 0.85 1.70 1.46", "H -1.40 2.00 -0.42", "Ta 3.12 0.00 -2.53", "N -1.03 -1.43 -1.19", "Ta 0.63 1.48 -2.56", "Ta 0.63 -1.48 -2.56", "Ta -1.92 0.00 -2.55", "Ta -1.90 2.93 -2.56", "H 1.46 2.88 -0.33", "H 1.46 -2.89 -0.33", "H -3.52 0.00 -0.32", "H -1.40 -2.00 -0.42", "N 1.47 0.00 -4.04", "N -1.06 1.46 -4.03", "N 4.03 -1.47 -1.33", "N 4.03 1.47 -1.33", "N 1.49 2.95 -1.35", "N 1.49 -2.95 -1.35", "N -3.62 0.00 -1.34", "N -1.05 4.41 -1.33", "N -3.60 2.93 -1.33", "H 4.02 -1.45 -0.32", "H 4.02 1.45 -0.32", "H -1.03 4.46 -0.32", "H -3.66 2.93 -0.32"]}, "run_times": ["the ground state of a slab in VASP, in PBEsol and then RPBE and then r²SCAN (111 atoms): 2,302 s on 16 vCPUs (AMD EPYC).", "a core hole of a slab in VASP, in PBEsol and then RPBE and then r²SCAN, 5 runs (111 atoms): 2,034 to 3,263 s each on 16 vCPUs (AMD EPYC, Intel Xeon)."]}